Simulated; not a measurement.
{"material": "Sn(100) on HfSi₂(101) (C49 structure)", "family": "metal films on silicides and a germanide", "design": {"metal": "Sn(100)", "substrate": "HfSi2(101)"}, "interface": "Sn(100) on HfSi₂(101) (C49 structure)", "metal_structure": "β-tin", "model": "A clean film on a clean face, at 0 K. It is strained to a common cell with at least six of its atoms to a layer, and never to a smaller one or a multiple of that, even where the two lattices match, so it usually meets the face at many different sites. The work of adhesion is the work to part them, or twice the metal's surface energy if that is less. The contact angle follows from it by the Young–Dupré equation.", "method": "r²SCAN+rVV10 with PAW at 450 eV, in the DFT code. The learned potential PET-MAD searched for the face's reconstruction and the film's placing, and DFT relaxed the lowest that it found, with the ceramic's lower half held and the film's outer layers rigid. There is no dipole correction. Each material's crystal and surface energy, and an insulator's band edges, were calculated once beforehand, and aren't among this design's timed runs.", "check_against_measurements": {"summary": "No measurement of wetting was found for these crystals, so the values are unchecked. On insulating oxides and halides, the same method's changes were 0.73 J/m² off, against 0.84 for predicting none.", "properties": {}}, "warnings": ["To fit the cell, the film is strained by over 7% in one direction, far more than a thick film would hold. The work to part is that strained film's, while the metal's surface energy, which sets the contact angle and caps the work of adhesion, is the unstrained one."], "caution": "Some of these results are doubtful; see the notes after them.", "work_of_adhesion_J_per_m2": 1.19, "work_to_part_J_per_m2": 1.6, "work_to_part_before_sides_relax_J_per_m2": 1.87, "work_to_part_by_PET_MAD_J_per_m2": 1.25, "given_back_as_sides_relax_J_per_m2": {"film": 0.21, "ceramic": 0.07}, "contact_angle_degrees": 0, "metal_surface_energy_J_per_m2": 0.59, "ceramic_surface_energy_mean_of_both_faces_J_per_m2": 1.95, "first_layer_above_highest_ceramic_atom_angstrom": 2.08, "first_layer_to_nearest_ceramic_atom": {"Sn–Hf": {"least_angstrom": 2.95, "mean_angstrom": 3.39, "film_atoms": 16, "film_atoms_near_the_least": 12, "near_means_within_angstrom": 0.35}, "Sn–Si": {"least_angstrom": 2.71, "mean_angstrom": 2.87, "film_atoms": 16, "film_atoms_near_the_least": 14, "near_means_within_angstrom": 0.35}}, "in_the_top_angstrom_of_a_cell_of_the_bare_face": "4 Si and 2 Hf", "area_angstrom2": 149.7, "film_principal_strains": [0.0975, -0.0789], "angle_as_laid_between_film_shortest_in_plane_bond_and_face_shortest_repeat_degrees": 49.6, "k_mesh": [3, 2, 1], "crystals": ["HfSi₂ is indexed in Cmcm, with a = 3.652 Å, b = 14.527 Å, c = 3.636 Å, as DFT relaxed it. It started from the Crystallography Open Database's entry 1538646, which PET-MAD relaxed first."], "structure_relaxed_by_PET_MAD": {"cell_angstrom": [[10.306, 0.0, 0.0], [0.0, 14.527, 0.0], [0.0, 0.0, 30.166]], "elements": ["Hf", "Hf", "Hf", "Hf", "Si", "Si", "Si", "Si", "Si", "Si", "Si", "Si", "Hf", "Hf", "Si", "Si", "Si", "Si", "Hf", "Hf", "Si", "Si", "Si", "Si", "Hf", "Hf", "Hf", "Hf", "Si", "Si", "Si", "Si", "Si", "Si", "Si", "Si", "Hf", "Hf", "Hf", "Hf", "Si", "Si", "Si", "Si", "Si", "Si", "Si", "Si", "Hf", "Hf", "Hf", "Hf", "Si", "Si", "Si", "Si", "Si", "Si", "Si", "Si", "Hf", "Hf", "Hf", "Hf", "Si", "Si", "Si", "Si", "Si", "Si", "Si", "Si", "Hf", "Hf", "Si", "Si", "Si", "Si", "Hf", "Hf", "Si", "Si", "Si", "Si", "Sn", "Sn", "Sn", "Sn", "Sn", "Sn", "Sn", "Sn", "Sn", "Sn", "Sn", "Sn", "Sn", "Sn", "Sn", "Sn", "Sn", "Sn", "Sn", "Sn", "Sn", "Sn", "Sn", "Sn", "Sn", "Sn", "Sn", "Sn", "Sn", "Sn", "Sn", "Sn", "Sn", "Sn", "Sn", "Sn", "Sn", "Sn", "Sn", "Sn", "Sn", "Sn", "Sn", "Sn", "Sn", "Sn", "Sn", "Sn", "Sn", "Sn", "Sn", "Sn", "Sn", "Sn", "Sn", "Sn", "Sn", "Sn", "Sn", "Sn", "Sn", "Sn", "Sn", "Sn"], "positions_angstrom": [[0.655, 8.735, 5.807], [5.808, 8.735, 5.807], [3.231, 13.056, 5.807], [8.384, 13.056, 5.807], [0.662, 13.846, 5.5], [5.815, 13.846, 5.5], [3.239, 7.946, 5.5], [8.392, 7.946, 5.5], [0.725, 3.735, 5.818], [5.878, 3.735, 5.818], [3.301, 3.53, 5.82], [8.454, 3.53, 5.82], [1.899, 1.503, 6.955], [7.052, 1.503, 6.955], [1.894, 6.382, 6.636], [7.047, 6.382, 6.636], [1.949, 10.889, 6.901], [7.102, 10.889, 6.901], [4.474, 5.761, 6.955], [9.627, 5.761, 6.955], [4.47, 0.881, 6.636], [9.623, 0.881, 6.636], [4.525, 10.902, 6.9], [9.678, 10.902, 6.9], [3.26, 8.751, 8.207], [8.413, 8.751, 8.207], [0.684, 13.039, 8.206], [5.837, 13.039, 8.206], [3.286, 13.832, 8.241], [8.439, 13.832, 8.241], [0.71, 7.957, 8.241], [5.863, 7.957, 8.241], [3.227, 3.634, 8.236], [8.38, 3.634, 8.236], [0.65, 3.629, 8.235], [5.803, 3.629, 8.235], [4.534, 1.532, 9.508], [9.687, 1.532, 9.508], [1.958, 5.732, 9.508], [7.11, 5.732, 9.508], [4.534, 6.486, 9.508], [9.687, 6.486, 9.508], [1.958, 0.777, 9.508], [7.11, 0.777, 9.508], [4.534, 10.891, 9.508], [9.687, 10.891, 9.508], [1.958, 10.899, 9.508], [7.11, 10.899, 9.508], [0.645, 8.77, 10.834], [5.798, 8.769, 10.839], [3.203, 13.013, 10.816], [8.356, 13.014, 10.824], [0.597, 13.837, 10.774], [5.752, 13.833, 10.781], [3.202, 7.999, 10.784], [8.356, 8.002, 10.79], [0.696, 3.626, 10.783], [5.85, 3.626, 10.779], [3.267, 3.632, 10.785], [8.419, 3.634, 10.785], [1.99, 1.531, 12.03], [7.145, 1.53, 12.03], [4.556, 5.715, 12.049], [9.708, 5.718, 12.047], [1.973, 6.406, 12.238], [7.127, 6.404, 12.242], [4.579, 0.974, 12.317], [9.729, 0.98, 12.323], [1.932, 10.891, 12.138], [7.086, 10.89, 12.152], [4.513, 10.906, 12.097], [9.662, 10.907, 12.101], [3.216, 8.707, 13.298], [8.365, 8.71, 13.312], [3.216, 13.907, 13.406], [8.37, 13.917, 13.43], [3.313, 3.613, 13.318], [8.471, 3.603, 13.318], [0.663, 13.122, 13.253], [5.82, 13.112, 13.27], [0.611, 7.953, 13.483], [5.766, 7.937, 13.5], [0.721, 3.59, 13.293], [5.881, 3.587, 13.282], [9.487, 20.619, 15.097], [12.22, 11.075, 15.006], [9.396, 13.084, 15.828], [11.912, 18.822, 15.83], [14.812, 24.388, 15.749], [14.412, 16.927, 15.713], [7.039, 22.019, 15.911], [6.768, 15.122, 15.521], [9.284, 16.88, 15.718], [12.209, 22.029, 15.862], [9.681, 24.342, 15.771], [11.976, 15.09, 15.524], [14.636, 20.567, 15.096], [14.465, 13.112, 15.822], [17.113, 18.816, 15.808], [17.389, 11.093, 15.083], [6.951, 18.536, 18.784], [9.566, 23.983, 18.708], [7.005, 11.336, 18.727], [9.569, 16.781, 18.766], [12.166, 22.25, 18.785], [12.118, 14.918, 18.686], [14.696, 20.411, 18.793], [14.748, 13.098, 18.789], [9.182, 20.764, 18.788], [11.772, 11.709, 18.786], [9.167, 13.595, 18.764], [11.723, 19.02, 18.812], [14.333, 24.441, 18.681], [14.299, 17.188, 18.766], [16.895, 22.671, 18.779], [16.897, 15.33, 18.692], [9.7, 20.364, 21.733], [12.277, 11.284, 21.733], [9.7, 13.1, 21.733], [12.277, 18.548, 21.733], [14.854, 23.995, 21.733], [14.854, 16.732, 21.733], [7.124, 22.18, 21.733], [7.124, 14.916, 21.733], [9.056, 17.186, 21.733], [11.633, 22.633, 21.733], [9.056, 24.449, 21.733], [11.633, 15.37, 21.733], [14.209, 20.818, 21.733], [14.209, 13.554, 21.733], [16.786, 19.002, 21.733], [16.786, 11.738, 21.733], [7.124, 18.548, 24.666], [9.7, 23.995, 24.666], [7.124, 11.284, 24.666], [9.7, 16.732, 24.666], [12.277, 22.18, 24.666], [12.277, 14.916, 24.666], [14.853, 20.364, 24.666], [14.853, 13.1, 24.666], [9.056, 20.818, 24.666], [11.633, 11.738, 24.666], [9.056, 13.554, 24.666], [11.633, 19.002, 24.666], [14.209, 24.449, 24.666], [14.209, 17.186, 24.666], [16.786, 22.633, 24.666], [16.786, 15.37, 24.666]]}, "structure_relaxed_by_DFT": {"cell_angstrom": [[10.306, 0.0, 0.0], [0.0, 14.527, 0.0], [0.0, 0.0, 30.166]], "elements": ["Hf", "Hf", "Hf", "Hf", "Si", "Si", "Si", "Si", "Si", "Si", "Si", "Si", "Hf", "Hf", "Si", "Si", "Si", "Si", "Hf", "Hf", "Si", "Si", "Si", "Si", "Hf", "Hf", "Hf", "Hf", "Si", "Si", "Si", "Si", "Si", "Si", "Si", "Si", "Hf", "Hf", "Hf", "Hf", "Si", "Si", "Si", "Si", "Si", "Si", "Si", "Si", "Hf", "Hf", "Hf", "Hf", "Si", "Si", "Si", "Si", "Si", "Si", "Si", "Si", "Hf", "Hf", "Hf", "Hf", "Si", "Si", "Si", "Si", "Si", "Si", "Si", "Si", "Hf", "Hf", "Si", "Si", "Si", "Si", "Hf", "Hf", "Si", "Si", "Si", "Si", "Sn", "Sn", "Sn", "Sn", "Sn", "Sn", "Sn", "Sn", "Sn", "Sn", "Sn", "Sn", "Sn", "Sn", "Sn", "Sn", "Sn", "Sn", "Sn", "Sn", "Sn", "Sn", "Sn", "Sn", "Sn", "Sn", "Sn", "Sn", "Sn", "Sn", "Sn", "Sn", "Sn", "Sn", "Sn", "Sn", "Sn", "Sn", "Sn", "Sn", "Sn", "Sn", "Sn", "Sn", "Sn", "Sn", "Sn", "Sn", "Sn", "Sn", "Sn", "Sn", "Sn", "Sn", "Sn", "Sn", "Sn", "Sn", "Sn", "Sn", "Sn", "Sn", "Sn", "Sn"], "positions_angstrom": [[0.655, 8.735, 5.807], [5.808, 8.735, 5.807], [3.231, 13.056, 5.807], [8.384, 13.056, 5.807], [0.662, 13.846, 5.5], [5.815, 13.846, 5.5], [3.239, 7.946, 5.5], [8.392, 7.946, 5.5], [0.725, 3.735, 5.818], [5.878, 3.735, 5.818], [3.301, 3.53, 5.82], [8.454, 3.53, 5.82], [1.899, 1.503, 6.955], [7.052, 1.503, 6.955], [1.894, 6.382, 6.636], [7.047, 6.382, 6.636], [1.949, 10.889, 6.901], [7.102, 10.889, 6.901], [4.474, 5.761, 6.955], [9.627, 5.761, 6.955], [4.47, 0.881, 6.636], [9.623, 0.881, 6.636], [4.525, 10.902, 6.9], [9.678, 10.902, 6.9], [3.26, 8.751, 8.207], [8.413, 8.751, 8.207], [0.684, 13.039, 8.206], [5.837, 13.039, 8.206], [3.286, 13.832, 8.241], [8.439, 13.832, 8.241], [0.71, 7.957, 8.241], [5.863, 7.957, 8.241], [3.227, 3.634, 8.236], [8.38, 3.634, 8.236], [0.65, 3.629, 8.235], [5.803, 3.629, 8.235], [4.534, 1.532, 9.508], [9.687, 1.532, 9.508], [1.958, 5.732, 9.508], [7.11, 5.732, 9.508], [4.534, 6.486, 9.508], [9.687, 6.486, 9.508], [1.958, 0.777, 9.508], [7.11, 0.777, 9.508], [4.534, 10.891, 9.508], [9.687, 10.891, 9.508], [1.958, 10.899, 9.508], [7.11, 10.899, 9.508], [0.651, 8.758, 10.828], [5.804, 8.758, 10.835], [3.216, 13.015, 10.824], [8.37, 13.019, 10.833], [0.616, 13.823, 10.772], [5.771, 13.82, 10.789], [3.21, 7.981, 10.79], [8.363, 7.982, 10.795], [0.698, 3.634, 10.784], [5.852, 3.634, 10.78], [3.266, 3.63, 10.785], [8.417, 3.632, 10.783], [1.995, 1.532, 12.05], [7.148, 1.533, 12.052], [4.569, 5.723, 12.052], [9.721, 5.726, 12.058], [1.999, 6.393, 12.262], [7.152, 6.392, 12.262], [4.595, 0.922, 12.296], [9.744, 0.914, 12.292], [1.944, 10.884, 12.139], [7.1, 10.883, 12.154], [4.52, 10.89, 12.105], [9.67, 10.891, 12.105], [3.225, 8.702, 13.303], [8.379, 8.704, 13.312], [3.225, 13.887, 13.397], [8.377, 13.893, 13.424], [3.265, 3.682, 13.316], [8.414, 3.683, 13.315], [0.673, 13.106, 13.254], [5.829, 13.088, 13.286], [0.633, 7.964, 13.456], [5.786, 7.947, 13.47], [0.666, 3.544, 13.305], [5.817, 3.533, 13.303], [9.488, 20.655, 15.125], [12.218, 11.078, 15.006], [9.379, 13.044, 15.818], [11.927, 18.889, 15.764], [14.822, 24.439, 15.706], [14.346, 16.89, 15.674], [7.029, 22.035, 15.88], [6.693, 15.198, 15.435], [9.216, 16.82, 15.64], [12.238, 22.016, 15.841], [9.728, 24.305, 15.752], [11.961, 15.115, 15.469], [14.653, 20.591, 15.092], [14.455, 13.085, 15.819], [17.139, 18.888, 15.753], [17.437, 11.067, 15.095], [6.948, 18.574, 18.693], [9.55, 24.007, 18.679], [6.982, 11.378, 18.513], [9.566, 16.856, 18.643], [12.166, 22.287, 18.739], [12.081, 14.989, 18.623], [14.689, 20.465, 18.664], [14.749, 13.144, 18.741], [9.264, 20.76, 18.643], [11.83, 11.682, 18.615], [9.215, 13.619, 18.701], [11.788, 19.002, 18.718], [14.382, 24.424, 18.64], [14.385, 17.203, 18.655], [16.955, 22.669, 18.73], [16.944, 15.315, 18.6], [9.699, 20.366, 21.652], [12.276, 11.287, 21.652], [9.699, 13.103, 21.652], [12.276, 18.55, 21.652], [14.852, 23.998, 21.652], [14.852, 16.734, 21.652], [7.123, 22.182, 21.652], [7.123, 14.918, 21.652], [9.055, 17.188, 21.652], [11.632, 22.636, 21.652], [9.055, 24.452, 21.652], [11.632, 15.372, 21.652], [14.208, 20.82, 21.652], [14.208, 13.556, 21.652], [16.784, 19.004, 21.652], [16.784, 11.741, 21.652], [7.123, 18.55, 24.585], [9.699, 23.998, 24.585], [7.123, 11.287, 24.585], [9.699, 16.734, 24.585], [12.276, 22.182, 24.585], [12.276, 14.918, 24.585], [14.852, 20.366, 24.585], [14.852, 13.102, 24.585], [9.055, 20.82, 24.585], [11.632, 11.741, 24.585], [9.055, 13.556, 24.585], [11.632, 19.004, 24.585], [14.208, 24.452, 24.585], [14.208, 17.188, 24.585], [16.784, 22.636, 24.585], [16.784, 15.372, 24.585]]}, "work_of_adhesion_is_capped": "The calculated work to part is larger than the metal's own work of cohesion, so the work of adhesion is the latter. The work to part is the interface's, and a margin of under about 0.1 J/m² doesn't settle which would break first.", "notes_on_the_results": {"warnings": ["The first layer's atoms have moved sideways against one another by 0.5 Å in rms, so that layer has turned or rearranged under the rest of the film, and the results are for that structure. In PET-MAD this placing takes 1.25 J/m² to part, against a median of 1.25 for all 16."]}, "run_times": ["search of a film's placings with PET-MAD (148 atoms): 114 s on 16 vCPUs (AMD EPYC).", "r²SCAN+rVV10 relaxation of a slab, 5 runs (64 to 148 atoms): 91 to 1,617 s each on 16 vCPUs (Intel Xeon)."]}